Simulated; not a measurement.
{"formula": "CrNi15Ge4", "space_group": "P4/mmm", "property": "plasma frequency and Fermi velocity", "method": {"name": "r²SCAN", "program": "The DFT code and BoltzTraP2 26.3.1", "known_error": "In our tests on 28 metals, its plasma frequencies missed the measured ones by 13% in the median and were mostly too high, most of all in the magnets Fe and FeSn, at 1.7 and 2.6 times the measured."}, "notes": ["BoltzTraP2 interpolated the bands from 1600 irreducible k-points. The sums over the Fermi surface are at 300 K, without spin–orbit coupling. The plasma frequency is Drude's, unscreened. All electrons are taken to have one mean free path λ, which isn't calculated. Correlations that make electrons heavier are left out.", "These are the figures of the magnetic order that is given, and can change much with that order.", "The remaining notes are on the crystal's structure and ground state.", "r²SCAN puts the magnetic metals Cr, Fe and Co too low in energy beside many of their compounds, so one that has been made can seem unstable, most of all where that element is among its competing phases.", "r²SCAN can give a metal moments that are too large, or that the real one lacks, and can choose the wrong order."], "caution": "The crystal's structure or ground state is in some doubt; see the notes after the results.", "values": {"plasma_frequency_eV": 1.79, "rms_fermi_velocity_1e5_m_per_s": 1.51, "resistivity_times_mean_free_path_1e-16_ohm_m2": 26.4, "lowest_plasma_frequency_eV": 1.24, "highest_plasma_frequency_eV": 2.01, "resistivity_times_mean_free_path_along_best_axis_1e-16_ohm_m2": 21.3, "resistivity_times_mean_free_path_along_worst_axis_1e-16_ohm_m2": 50.4, "spin_polarisation_of_current_percent": 12}, "structure": {"cell": {"a": 3.532, "c": 17.63}, "sites": [["Cr", "1a", 0, 0, 0], ["Ni", "1c", 0.5, 0.5, 0], ["Ni", "2e", 0, 0.5, 0.5], ["Ni", "2h", 0.5, 0.5, 0.1996], ["Ni", "2h", 0.5, 0.5, 0.3996], ["Ni", "4i", 0, 0.5, 0.0989], ["Ni", "4i", 0, 0.5, 0.2994], ["Ge", "2g", 0, 0, 0.1998], ["Ge", "2g", 0, 0, 0.4]], "relaxed_in": "r²SCAN", "starting_structure": "a calculated one from the Alexandria database"}, "ground_state": {"method": "r²SCAN", "program": "dft", "energy_above_hull_meV_per_atom": 11, "magnetic_order": "ferromagnetic", "kind_of_order_is_decided_in_this_method": false}, "notes_on_the_results": {"notes": ["The plasma frequency is 2.01 eV in the ab plane and 1.24 along c, with a root mean square of 1.79.", "The resistivity times λ is 21.3 × 10⁻¹⁶ Ω m² in the ab plane and 50.4 along c, with a harmonic mean of 26.4.", "The mean plasma frequency is 1.34 eV for the majority spin and 1.19 eV for the minority spin, which add in squares. In these sums the two spins have 0.43 and 0.17 states per eV and atom, with root-mean-square velocities of 1.33 and 1.87 × 10⁵ m/s. With one relaxation time, the current's spin polarisation is 12%, in favour of the majority spin.", "The remaining notes are on the crystal's structure and ground state.", "The magnetic order is undecided, since the lowest states are too close to rank with confidence."]}, "run_times": {"this_property": ["r²SCAN single point with band energies, 22 runs (20 atoms, 968 k-points, spin-polarised): from 87 s (bands at 56 k-points) to 3.7 min (bands at 229 k-points) on 16 vCPUs (Intel Xeon), summing to 53 min.", "BoltzTraP2, band interpolation and Boltzmann transport, 5 runs (20 atoms): from 8 s (36 bands, 56 irreducible k-points) to 42 s (39 bands, 1,600 irreducible k-points) on 4 vCPUs (AMD EPYC), summing to 86 s.", "Together these used 14 vCPU-hours."]}}